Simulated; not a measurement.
{"material": "amorphous Hf₀.₅Si₀.₅O₁.₂₂N₀.₅₂ on GaN", "family": "amorphous insulators on GaN and silicon carbide", "design": {"channel": "GaN", "host": "Hf", "guest": "Si", "share": 0.5, "nitrogen": 0.3}, "what": "one periodic stack of amorphous Hf₀.₅Si₀.₅O₁.₂₂N₀.₅₂ and GaN(0001), with two interfaces", "formula": "Ga120Hf21H18N144O57Si21", "method": "Quenched from the melt with the learned potential PET-MAD, and partly relaxed in r²SCAN with the channel's inner planes held. The barriers use this stack's line-up, HSE06 edges for the channel, and dielectric-dependent PBE0 edges for the vibrating glass. The channel is two mirrored halves, whose backs are capped with hydrogen and face each other across a gap.", "check_against_measurements": {"summary": "Barriers for holes were compared with 18 photoemission values from three groups, mostly of simple oxides on GaN. A change of insulator within one group's values was 0.63 eV off, against 1.03 eV for predicting no change, but among the metal oxides alone it was hardly better than predicting no change. Barriers for electrons failed the same check (1.6 eV off, no better than no change), and oxynitrides, the interface's own dipole and the other properties are unchecked.", "properties": {"barrier for holes": {"bar": "missed, with an error in a change of 0.63 eV, where 0.5 was allowed and predicting no change gives 1.03", "least_change_taken_as_resolved": "0.65 eV"}}, "failed": {"barrier for electrons": "an error in a change of 1.63 eV, against a bar of 0.50 and 1.60 for predicting no change"}}, "known_limit": "Against 12 measured cases on GaN and SiC, ten of this method's conduction edges were within about 0.8 eV, as often high as low. MgO's was about 3 eV too low, and that of an oxide of Al and Ti 1.5 eV too high. So a change in the barrier for electrons between insulators was no better than predicting none.", "caveats": ["By our own rule, a cell is partly crystallised if its cations' strongest Bragg peak is over half a perfect crystal's. Glassy ones have 0.15 to 0.4 of it, and some lie between.", "The hybrid's gaps of these glasses can miss those of real films by about 2 eV either way. Silica's is 9.9 eV against a measured 8.9 (Afanas'ev and Stesmans, 2000), and MgO's barriers on GaN are 2.3 eV for holes and 0.1 for electrons, against a measured 1.2 and 2.8 (Supardan and colleagues, 2019)."], "against_photoemission": "This very pair wasn't compared. In the check's HfO₂ on GaN, the barrier for holes is 0.31 eV above the median of 2 series of measurements (whose values span 1.3 eV). In the check's SiO₂ on GaN, the barrier for holes is within 0.1 eV of the median of 2 series of measurements (whose values span 1.2 eV). Nitrogen moves the valence edge, and this design may miss by another amount.", "quench_ps": 13.8, "partly_crystallised": false, "strongest_bragg_peak_of_the_cations": 0.225, "barriers_ev": {"electrons": 2.64, "holes": -0.31}, "r2scan_gap_at_one_k_point_ev": 0.53, "largest_force_left_ev_angstrom": 0.058, "structure_from_learned_potential": {"lattice_angstrom": [[9.567, 5.524, 0.0], [-9.567, 5.524, 0.0], [0.0, 0.0, 46.333]], "sites_fractional": [["Ga", 0.9964, 0.4974, 0.6056], ["Ga", 0.1619, 0.8287, 0.6062], ["Ga", 0.9934, 0.9944, 0.6067], ["Ga", 0.1647, 0.3327, 0.6038], ["Ga", 0.3304, 0.6661, 0.6066], ["Ga", 0.3285, 0.167, 0.6083], ["Ga", 0.4981, 0.4991, 0.6034], ["Ga", 0.6617, 0.831, 0.6032], ["Ga", 0.49, 0.9968, 0.6059], ["Ga", 0.6627, 0.3272, 0.6048], ["Ga", 0.8302, 0.6645, 0.6076], ["Ga", 0.8276, 0.1608, 0.6043], ["N", 0.1622, 0.6629, 0.5918], ["N", 0.3245, 0.0001, 0.5922], ["N", 0.1627, 0.1635, 0.5925], ["N", 0.3318, 0.5004, 0.5917], ["N", 0.4934, 0.8324, 0.5917], ["N", 0.4953, 0.329, 0.5924], ["N", 0.6658, 0.6632, 0.591], ["N", 0.8306, 0.9974, 0.5912], ["N", 0.6611, 0.1609, 0.5912], ["N", 0.8298, 0.4976, 0.5927], ["N", 0.9953, 0.8283, 0.5918], ["N", 0.9959, 0.331, 0.592], ["Ga", 0.1663, 0.6667, 0.5497], ["Ga", 0.3318, 0.0002, 0.55], ["Ga", 0.1664, 0.1653, 0.55], ["Ga", 0.3332, 0.5007, 0.5493], ["Ga", 0.4986, 0.8333, 0.5495], ["Ga", 0.4988, 0.3318, 0.5497], ["Ga", 0.6677, 0.6662, 0.5491], ["Ga", 0.8338, 0.9998, 0.5492], ["Ga", 0.6656, 0.1656, 0.5493], ["Ga", 0.8331, 0.5005, 0.5499], ["Ga", 0.9995, 0.8324, 0.55], ["Ga", 0.9993, 0.3333, 0.5494], ["N", 0.0, 0.5, 0.5357], ["N", 0.1667, 0.8333, 0.5357], ["N", 0.0, 0.0, 0.5357], ["N", 0.1667, 0.3333, 0.5357], ["N", 0.3333, 0.6667, 0.5357], ["N", 0.3333, 0.1667, 0.5357], ["N", 0.5, 0.5, 0.5357], ["N", 0.6667, 0.8333, 0.5357], ["N", 0.5, 0.0, 0.5357], ["N", 0.6667, 0.3333, 0.5357], ["N", 0.8333, 0.6667, 0.5357], ["N", 0.8333, 0.1667, 0.5357], ["Ga", 0.0, 0.5, 0.4934], ["Ga", 0.1667, 0.8333, 0.4934], ["Ga", 0.0, 0.0, 0.4934], ["Ga", 0.1667, 0.3333, 0.4934], ["Ga", 0.3333, 0.6667, 0.4934], ["Ga", 0.3333, 0.1667, 0.4934], ["Ga", 0.5, 0.5, 0.4934], ["Ga", 0.6667, 0.8333, 0.4934], ["Ga", 0.5, 0.0, 0.4934], ["Ga", 0.6667, 0.3333, 0.4934], ["Ga", 0.8333, 0.6667, 0.4934], ["Ga", 0.8333, 0.1667, 0.4934], ["N", 0.1667, 0.6667, 0.4796], ["N", 0.3333, 1.0, 0.4796], ["N", 0.1667, 0.1667, 0.4796], ["N", 0.3333, 0.5, 0.4796], ["N", 0.5, 0.8333, 0.4796], ["N", 0.5, 0.3333, 0.4796], ["N", 0.6667, 0.6667, 0.4796], ["N", 0.8333, 1.0, 0.4796], ["N", 0.6667, 0.1667, 0.4796], ["N", 0.8333, 0.5, 0.4796], ["N", 0.0, 0.8333, 0.4796], ["N", 1.0, 0.3333, 0.4796], ["Ga", 0.1667, 0.6667, 0.4374], ["Ga", 0.3333, 1.0, 0.4374], ["Ga", 0.1667, 0.1667, 0.4374], ["Ga", 0.3333, 0.5, 0.4374], ["Ga", 0.5, 0.8333, 0.4374], ["Ga", 0.5, 0.3333, 0.4374], ["Ga", 0.6667, 0.6667, 0.4374], ["Ga", 0.8333, 1.0, 0.4374], ["Ga", 0.6667, 0.1667, 0.4374], ["Ga", 0.8333, 0.5, 0.4374], ["Ga", 0.0, 0.8333, 0.4374], ["Ga", 1.0, 0.3333, 0.4374], ["N", 0.0, 0.5, 0.4236], ["N", 0.1667, 0.8333, 0.4236], ["N", 0.0, 0.0, 0.4236], ["N", 0.1667, 0.3333, 0.4236], ["N", 0.3333, 0.6667, 0.4236], ["N", 0.3333, 0.1667, 0.4236], ["N", 0.5, 0.5, 0.4236], ["N", 0.6667, 0.8333, 0.4236], ["N", 0.5, 0.0, 0.4236], ["N", 0.6667, 0.3333, 0.4236], ["N", 0.8333, 0.6667, 0.4236], ["N", 0.8333, 0.1667, 0.4236], ["Ga", 0.0, 0.5, 0.3813], ["Ga", 0.1667, 0.8333, 0.3813], ["Ga", 0.0, 0.0, 0.3813], ["Ga", 0.1667, 0.3333, 0.3813], ["Ga", 0.3333, 0.6667, 0.3813], ["Ga", 0.3333, 0.1667, 0.3813], ["Ga", 0.5, 0.5, 0.3813], ["Ga", 0.6667, 0.8333, 0.3813], ["Ga", 0.5, 0.0, 0.3813], ["Ga", 0.6667, 0.3333, 0.3813], ["Ga", 0.8333, 0.6667, 0.3813], ["Ga", 0.8333, 0.1667, 0.3813], ["N", 0.1667, 0.6667, 0.3675], ["N", 0.3333, 1.0, 0.3675], ["N", 0.1667, 0.1667, 0.3675], ["N", 0.3333, 0.5, 0.3675], ["N", 0.5, 0.8333, 0.3675], ["N", 0.5, 0.3333, 0.3675], ["N", 0.6667, 0.6667, 0.3675], ["N", 0.8333, 1.0, 0.3675], ["N", 0.6667, 0.1667, 0.3675], ["N", 0.8333, 0.5, 0.3675], ["N", 0.0, 0.8333, 0.3675], ["N", 1.0, 0.3333, 0.3675], ["H", 0.3333, 1.0, 0.3455], ["H", 0.1667, 0.1667, 0.3455], ["H", 0.3333, 0.5, 0.3455], ["H", 0.5, 0.8333, 0.3455], ["H", 0.6667, 0.6667, 0.3455], ["H", 0.6667, 0.1667, 0.3455], ["H", 0.8333, 0.5, 0.3455], ["H", 0.0, 0.8333, 0.3455], ["H", 1.0, 0.3333, 0.3455], ["Ga", 0.0097, 0.5097, 0.0005], ["Ga", 0.1665, 0.8413, 0.0008], ["Ga", 0.0027, 0.0063, 0.001], ["Ga", 0.1693, 0.3356, 0.9989], ["Ga", 0.3378, 0.6689, 0.0001], ["Ga", 0.3353, 0.1679, 0.998], ["Ga", 0.4973, 0.5021, 0.999], ["Ga", 0.6733, 0.8425, 0.0004], ["Ga", 0.4997, 1.0, 0.0074], ["Ga", 0.6682, 0.3396, 0.0069], ["Ga", 0.8366, 0.6731, 0.9963], ["Ga", 0.841, 0.1734, 0.0033], ["N", 0.1731, 0.677, 0.0141], ["N", 0.3355, 0.004, 0.0146], ["N", 0.1713, 0.1691, 0.0142], ["N", 0.3342, 0.5026, 0.0145], ["N", 0.506, 0.8375, 0.015], ["N", 0.5004, 0.3366, 0.0137], ["N", 0.6684, 0.6701, 0.0116], ["N", 0.8349, 0.0046, 0.0159], ["N", 0.668, 0.1705, 0.0136], ["N", 0.8375, 0.5061, 0.0126], ["N", 0.9983, 0.8352, 0.0135], ["N", 0.0044, 0.3416, 0.0148], ["Ga", 0.1682, 0.6683, 0.0561], ["Ga", 0.3316, 0.0006, 0.0571], ["Ga", 0.1671, 0.1673, 0.0558], ["Ga", 0.3329, 0.4997, 0.056], ["Ga", 0.5006, 0.8316, 0.0573], ["Ga", 0.4975, 0.3336, 0.0565], ["Ga", 0.6671, 0.6667, 0.055], ["Ga", 0.8337, 0.9996, 0.0571], ["Ga", 0.6681, 0.1671, 0.0579], ["Ga", 0.8364, 0.5034, 0.0563], ["Ga", 0.9992, 0.8335, 0.0558], ["Ga", 0.0024, 0.3353, 0.0565], ["N", 0.0, 0.5, 0.0699], ["N", 0.1667, 0.8333, 0.0699], ["N", 0.0, 0.0, 0.0699], ["N", 0.1667, 0.3333, 0.0699], ["N", 0.3333, 0.6667, 0.0699], ["N", 0.3333, 0.1667, 0.0699], ["N", 0.5, 0.5, 0.0699], ["N", 0.6667, 0.8333, 0.0699], ["N", 0.5, 0.0, 0.0699], ["N", 0.6667, 0.3333, 0.0699], ["N", 0.8333, 0.6667, 0.0699], ["N", 0.8333, 0.1667, 0.0699], ["Ga", 0.0, 0.5, 0.1121], ["Ga", 0.1667, 0.8333, 0.1121], ["Ga", 0.0, 0.0, 0.1121], ["Ga", 0.1667, 0.3333, 0.1121], ["Ga", 0.3333, 0.6667, 0.1121], ["Ga", 0.3333, 0.1667, 0.1121], ["Ga", 0.5, 0.5, 0.1121], ["Ga", 0.6667, 0.8333, 0.1121], ["Ga", 0.5, 0.0, 0.1121], ["Ga", 0.6667, 0.3333, 0.1121], ["Ga", 0.8333, 0.6667, 0.1121], ["Ga", 0.8333, 0.1667, 0.1121], ["N", 0.1667, 0.6667, 0.1259], ["N", 0.3333, 1.0, 0.1259], ["N", 0.1667, 0.1667, 0.1259], ["N", 0.3333, 0.5, 0.1259], ["N", 0.5, 0.8333, 0.1259], ["N", 0.5, 0.3333, 0.1259], ["N", 0.6667, 0.6667, 0.1259], ["N", 0.8333, 1.0, 0.1259], ["N", 0.6667, 0.1667, 0.1259], ["N", 0.8333, 0.5, 0.1259], ["N", 0.0, 0.8333, 0.1259], ["N", 1.0, 0.3333, 0.1259], ["Ga", 0.1667, 0.6667, 0.1682], ["Ga", 0.3333, 1.0, 0.1682], ["Ga", 0.1667, 0.1667, 0.1682], ["Ga", 0.3333, 0.5, 0.1682], ["Ga", 0.5, 0.8333, 0.1682], ["Ga", 0.5, 0.3333, 0.1682], ["Ga", 0.6667, 0.6667, 0.1682], ["Ga", 0.8333, 1.0, 0.1682], ["Ga", 0.6667, 0.1667, 0.1682], ["Ga", 0.8333, 0.5, 0.1682], ["Ga", 0.0, 0.8333, 0.1682], ["Ga", 1.0, 0.3333, 0.1682], ["N", 0.0, 0.5, 0.182], ["N", 0.1667, 0.8333, 0.182], ["N", 0.0, 0.0, 0.182], ["N", 0.1667, 0.3333, 0.182], ["N", 0.3333, 0.6667, 0.182], ["N", 0.3333, 0.1667, 0.182], ["N", 0.5, 0.5, 0.182], ["N", 0.6667, 0.8333, 0.182], ["N", 0.5, 0.0, 0.182], ["N", 0.6667, 0.3333, 0.182], ["N", 0.8333, 0.6667, 0.182], ["N", 0.8333, 0.1667, 0.182], ["Ga", 0.0, 0.5, 0.2242], ["Ga", 0.1667, 0.8333, 0.2242], ["Ga", 0.0, 0.0, 0.2242], ["Ga", 0.1667, 0.3333, 0.2242], ["Ga", 0.3333, 0.6667, 0.2242], ["Ga", 0.3333, 0.1667, 0.2242], ["Ga", 0.5, 0.5, 0.2242], ["Ga", 0.6667, 0.8333, 0.2242], ["Ga", 0.5, 0.0, 0.2242], ["Ga", 0.6667, 0.3333, 0.2242], ["Ga", 0.8333, 0.6667, 0.2242], ["Ga", 0.8333, 0.1667, 0.2242], ["N", 0.1667, 0.6667, 0.238], ["N", 0.3333, 1.0, 0.238], ["N", 0.1667, 0.1667, 0.238], ["N", 0.3333, 0.5, 0.238], ["N", 0.5, 0.8333, 0.238], ["N", 0.5, 0.3333, 0.238], ["N", 0.6667, 0.6667, 0.238], ["N", 0.8333, 1.0, 0.238], ["N", 0.6667, 0.1667, 0.238], ["N", 0.8333, 0.5, 0.238], ["N", 0.0, 0.8333, 0.238], ["N", 1.0, 0.3333, 0.238], ["H", 0.3333, 1.0, 0.26], ["H", 0.1667, 0.1667, 0.26], ["H", 0.3333, 0.5, 0.26], ["H", 0.5, 0.8333, 0.26], ["H", 0.6667, 0.6667, 0.26], ["H", 0.6667, 0.1667, 0.26], ["H", 0.8333, 0.5, 0.26], ["H", 0.0, 0.8333, 0.26], ["H", 1.0, 0.3333, 0.26], ["N", 0.9913, 0.9609, 0.6462], ["O", 0.2793, 0.8161, 0.6984], ["O", 0.8515, 0.3301, 0.9139], ["N", 0.8857, 0.5925, 0.7648], ["O", 0.0463, 0.5338, 0.9613], ["O", 0.4223, 0.1681, 0.8095], ["Hf", 0.1634, 0.4274, 0.7404], ["O", 0.8423, 0.6598, 0.9573], ["O", 0.9645, 0.8389, 0.9138], ["O", 0.1636, 0.5572, 0.9112], ["Hf", 0.1179, 0.7032, 0.8462], ["N", 0.7103, 0.3224, 0.7921], ["Si", 0.0687, 0.9517, 0.8894], ["O", 0.2974, 0.313, 0.8019], ["O", 0.1512, 0.811, 0.7482], ["Hf", 0.6521, 0.1337, 0.6689], ["Hf", 0.6535, 0.6778, 0.6681], ["O", 0.8215, 0.1562, 0.6449], ["Hf", 0.5185, 0.69, 0.934], ["Si", 0.7317, 0.6965, 0.821], ["Si", 0.8431, 0.0229, 0.95], ["O", 0.507, 0.4967, 0.6447], ["O", 0.2474, 0.6552, 0.7459], ["O", 0.6859, 0.7237, 0.788], ["Si", 0.2287, 0.4743, 0.8917], ["N", 0.8392, 0.6673, 0.6509], ["O", 0.1578, 0.3269, 0.6442], ["N", 0.8588, 0.8632, 0.8296], ["O", 0.0577, 0.2203, 0.7506], ["Hf", 0.0019, 0.0772, 0.7798], ["O", 0.3034, 0.7748, 0.8668], ["O", 0.4524, 0.3292, 0.8994], ["N", 0.3297, 0.1985, 0.6537], ["N", 0.1021, 0.307, 0.8999], ["O", 0.6257, 0.9879, 0.697], ["N", 0.124, 0.0514, 0.8112], ["Si", 0.9585, 0.1545, 0.8881], ["O", 0.4335, 0.5812, 0.8042], ["Hf", 0.4605, 0.9279, 0.8854], ["Hf", 0.0167, 0.3636, 0.9371], ["N", 0.3444, 0.16, 0.9581], ["O", 0.5659, 0.8824, 0.8419], ["N", 0.3545, 0.9194, 0.9231], ["Hf", 0.8016, 0.4652, 0.6739], ["O", 0.6418, 0.7985, 0.6415], ["Si", 0.4619, 0.3691, 0.6689], ["O", 0.3433, 0.4559, 0.7545], ["N", 0.3718, 0.702, 0.9609], ["N", 0.8465, 0.1032, 0.7973], ["Hf", 0.3862, 0.6809, 0.8322], ["Si", 0.0297, 0.893, 0.8279], ["O", 0.9886, 0.5121, 0.8584], ["Hf", 0.9499, 0.7316, 0.7295], ["Si", 0.8335, 0.6873, 0.9234], ["Si", 0.5289, 0.0971, 0.7342], ["O", 0.0485, 0.7709, 0.8109], ["O", 0.6776, 0.6676, 0.916], ["Hf", 0.2268, 0.7193, 0.9398], ["N", 0.0242, 0.4313, 0.7691], ["Hf", 0.3212, 0.9969, 0.6708], ["O", 0.9677, 0.6126, 0.6984], ["N", 0.8135, 0.3025, 0.6913], ["Hf", 0.629, 0.5044, 0.8805], ["Si", 0.0001, 0.8172, 0.6592], ["O", 0.6231, 0.6289, 0.8486], ["Hf", 0.7741, 0.9987, 0.8349], ["Si", 0.7464, 0.4952, 0.7863], ["Si", 0.4171, 0.4532, 0.7844], ["Si", 0.3671, 0.1742, 0.883], ["Hf", 0.3171, 0.3209, 0.9371], ["N", 0.0903, 0.8722, 0.8608], ["O", 0.8163, 0.5673, 0.9005], ["O", 0.474, 0.1777, 0.7549], ["Si", 0.2806, 0.0101, 0.9378], ["O", 0.434, 0.9323, 0.7435], ["O", 0.9886, 0.4826, 0.648], ["N", 0.148, 0.8136, 0.6484], ["N", 0.2227, 0.6748, 0.8127], ["O", 0.1283, 0.4687, 0.6975], ["O", 0.2981, 0.6507, 0.6455], ["Hf", 0.8331, 0.2545, 0.7726], ["O", 0.7813, 0.5823, 0.8171], ["O", 0.6899, 0.156, 0.7427], ["O", 0.8655, 0.0676, 0.9168], ["O", 0.9633, 0.9976, 0.9629], ["O", 0.8507, 0.1675, 0.9636], ["O", 0.4649, 0.1076, 0.8772], ["O", 0.2828, 0.5228, 0.8599], ["O", 0.7473, 0.6862, 0.7306], ["O", 0.6689, 0.3157, 0.6447], ["O", 0.4845, 0.116, 0.7008], ["O", 0.6688, 0.3715, 0.8627], ["Si", 0.748, 0.7862, 0.7562], ["O", 0.475, 0.4865, 0.9595], ["Hf", 0.0907, 0.6377, 0.7779], ["O", 0.691, 0.8795, 0.9596], ["Si", 0.5354, 0.2638, 0.7847], ["N", 0.8445, 0.1623, 0.8642], ["O", 0.0038, 0.0446, 0.8762], ["O", 0.173, 0.8655, 0.9604], ["O", 0.5387, 0.8239, 0.9054], ["N", 0.4664, 0.013, 0.6457], ["Si", 0.2869, 0.1807, 0.8193], ["Hf", 0.9768, 0.3039, 0.6724], ["Hf", 0.1627, 0.6424, 0.6717], ["O", 0.9198, 0.8924, 0.7593], ["O", 0.6094, 0.4446, 0.6866], ["O", 0.8026, 0.9033, 0.691], ["O", 0.5504, 0.7149, 0.6985], ["N", 0.5619, 0.4314, 0.7817], ["N", 0.162, 0.3253, 0.9591], ["Hf", 0.8282, 0.3463, 0.8729], ["O", 0.3708, 0.5121, 0.9113], ["N", 0.0331, 0.8884, 0.6945], ["Si", 0.9701, 0.9941, 0.6815], ["O", 0.6803, 0.8763, 0.7434], ["Si", 0.6578, 0.8728, 0.7085], ["Si", 0.2857, 0.8071, 0.7336], ["Si", 0.2057, 0.2494, 0.6683], ["N", 0.2253, 0.0707, 0.9074], ["N", 0.0539, 0.168, 0.6878], ["O", 0.3359, 0.366, 0.6886], ["O", 0.3038, 0.2039, 0.8543]]}, "structure_after_r2scan": {"lattice_angstrom": [[9.567, 5.524, 0.0], [-9.567, 5.524, 0.0], [0.0, 0.0, 46.333]], "sites_fractional": [["Ga", 0.9976, 0.4964, 0.6058], ["Ga", 0.1632, 0.8273, 0.6061], ["Ga", 0.9945, 0.9928, 0.6065], ["Ga", 0.1656, 0.3312, 0.6037], ["Ga", 0.331, 0.6643, 0.6064], ["Ga", 0.3295, 0.1658, 0.6083], ["Ga", 0.4992, 0.4981, 0.6034], ["Ga", 0.6625, 0.8288, 0.6035], ["Ga", 0.4912, 0.9962, 0.6061], ["Ga", 0.6642, 0.3269, 0.6049], ["Ga", 0.8314, 0.6641, 0.6077], ["Ga", 0.8287, 0.1599, 0.6044], ["N", 0.1631, 0.6614, 0.5916], ["N", 0.3255, 0.9991, 0.592], ["N", 0.1638, 0.1626, 0.5923], ["N", 0.3327, 0.4988, 0.5915], ["N", 0.4948, 0.8313, 0.5917], ["N", 0.4963, 0.328, 0.5923], ["N", 0.6667, 0.6617, 0.5909], ["N", 0.831, 0.996, 0.5912], ["N", 0.6625, 0.1605, 0.5912], ["N", 0.8313, 0.497, 0.5925], ["N", 0.9965, 0.8272, 0.5915], ["N", 0.9969, 0.3301, 0.5919], ["Ga", 0.1662, 0.6664, 0.5498], ["Ga", 0.3318, 0.0002, 0.5501], ["Ga", 0.1666, 0.1652, 0.5501], ["Ga", 0.3334, 0.5007, 0.5494], ["Ga", 0.4988, 0.8334, 0.5498], ["Ga", 0.4989, 0.3316, 0.5498], ["Ga", 0.6679, 0.6661, 0.5493], ["Ga", 0.8337, 0.9996, 0.5494], ["Ga", 0.6657, 0.1654, 0.5495], ["Ga", 0.8335, 0.5007, 0.5501], ["Ga", 0.9995, 0.8322, 0.55], ["Ga", 0.9994, 0.3334, 0.5495], ["N", 0.0, 0.5, 0.5357], ["N", 0.1667, 0.8333, 0.5357], ["N", 0.0, 0.0, 0.5357], ["N", 0.1667, 0.3333, 0.5357], ["N", 0.3333, 0.6667, 0.5357], ["N", 0.3333, 0.1667, 0.5357], ["N", 0.5, 0.5, 0.5357], ["N", 0.6667, 0.8333, 0.5357], ["N", 0.5, 0.0, 0.5357], ["N", 0.6667, 0.3333, 0.5357], ["N", 0.8333, 0.6667, 0.5357], ["N", 0.8333, 0.1667, 0.5357], ["Ga", 0.0, 0.5, 0.4934], ["Ga", 0.1667, 0.8333, 0.4934], ["Ga", 0.0, 0.0, 0.4934], ["Ga", 0.1667, 0.3333, 0.4934], ["Ga", 0.3333, 0.6667, 0.4934], ["Ga", 0.3333, 0.1667, 0.4934], ["Ga", 0.5, 0.5, 0.4934], ["Ga", 0.6667, 0.8333, 0.4934], ["Ga", 0.5, 0.0, 0.4934], ["Ga", 0.6667, 0.3333, 0.4934], ["Ga", 0.8333, 0.6667, 0.4934], ["Ga", 0.8333, 0.1667, 0.4934], ["N", 0.1667, 0.6667, 0.4796], ["N", 0.3333, 1.0, 0.4796], ["N", 0.1667, 0.1667, 0.4796], ["N", 0.3333, 0.5, 0.4796], ["N", 0.5, 0.8333, 0.4796], ["N", 0.5, 0.3333, 0.4796], ["N", 0.6667, 0.6667, 0.4796], ["N", 0.8333, 1.0, 0.4796], ["N", 0.6667, 0.1667, 0.4796], ["N", 0.8333, 0.5, 0.4796], ["N", 0.0, 0.8333, 0.4796], ["N", 1.0, 0.3333, 0.4796], ["Ga", 0.1667, 0.6667, 0.4374], ["Ga", 0.3333, 1.0, 0.4374], ["Ga", 0.1667, 0.1667, 0.4374], ["Ga", 0.3333, 0.5, 0.4374], ["Ga", 0.5, 0.8333, 0.4374], ["Ga", 0.5, 0.3333, 0.4374], ["Ga", 0.6667, 0.6667, 0.4374], ["Ga", 0.8333, 1.0, 0.4374], ["Ga", 0.6667, 0.1667, 0.4374], ["Ga", 0.8333, 0.5, 0.4374], ["Ga", 0.0, 0.8333, 0.4374], ["Ga", 1.0, 0.3333, 0.4374], ["N", 0.0, 0.5, 0.4236], ["N", 0.1667, 0.8333, 0.4236], ["N", 0.0, 0.0, 0.4236], ["N", 0.1667, 0.3333, 0.4236], ["N", 0.3333, 0.6667, 0.4236], ["N", 0.3333, 0.1667, 0.4236], ["N", 0.5, 0.5, 0.4236], ["N", 0.6667, 0.8333, 0.4236], ["N", 0.5, 0.0, 0.4236], ["N", 0.6667, 0.3333, 0.4236], ["N", 0.8333, 0.6667, 0.4236], ["N", 0.8333, 0.1667, 0.4236], ["Ga", 0.0, 0.5, 0.3813], ["Ga", 0.1667, 0.8333, 0.3813], ["Ga", 0.0, 0.0, 0.3813], ["Ga", 0.1667, 0.3333, 0.3813], ["Ga", 0.3333, 0.6667, 0.3813], ["Ga", 0.3333, 0.1667, 0.3813], ["Ga", 0.5, 0.5, 0.3813], ["Ga", 0.6667, 0.8333, 0.3813], ["Ga", 0.5, 0.0, 0.3813], ["Ga", 0.6667, 0.3333, 0.3813], ["Ga", 0.8333, 0.6667, 0.3813], ["Ga", 0.8333, 0.1667, 0.3813], ["N", 0.1667, 0.6667, 0.3675], ["N", 0.3333, 1.0, 0.3675], ["N", 0.1667, 0.1667, 0.3675], ["N", 0.3333, 0.5, 0.3675], ["N", 0.5, 0.8333, 0.3675], ["N", 0.5, 0.3333, 0.3675], ["N", 0.6667, 0.6667, 0.3675], ["N", 0.8333, 1.0, 0.3675], ["N", 0.6667, 0.1667, 0.3675], ["N", 0.8333, 0.5, 0.3675], ["N", 0.0, 0.8333, 0.3675], ["N", 1.0, 0.3333, 0.3675], ["H", 0.3333, 1.0, 0.3455], ["H", 0.1667, 0.1667, 0.3455], ["H", 0.3333, 0.5, 0.3455], ["H", 0.5, 0.8333, 0.3455], ["H", 0.6667, 0.6667, 0.3455], ["H", 0.6667, 0.1667, 0.3455], ["H", 0.8333, 0.5, 0.3455], ["H", 0.0, 0.8333, 0.3455], ["H", 1.0, 0.3333, 0.3455], ["Ga", 0.0109, 0.5094, 0.9995], ["Ga", 0.1675, 0.8404, 0.9998], ["Ga", 0.004, 0.0058, 0.0005], ["Ga", 0.1711, 0.335, 0.9983], ["Ga", 0.3391, 0.6684, 0.9992], ["Ga", 0.336, 0.167, 0.9973], ["Ga", 0.4974, 0.5008, 0.998], ["Ga", 0.6746, 0.8432, 0.9997], ["Ga", 0.4999, 0.9992, 0.0061], ["Ga", 0.6684, 0.3391, 0.0058], ["Ga", 0.8373, 0.6728, 0.9959], ["Ga", 0.8423, 0.1734, 0.0026], ["N", 0.1739, 0.6766, 0.0138], ["N", 0.336, 0.0029, 0.0144], ["N", 0.1723, 0.1683, 0.014], ["N", 0.3357, 0.5025, 0.0143], ["N", 0.5075, 0.8378, 0.0147], ["N", 0.501, 0.3363, 0.0136], ["N", 0.6691, 0.6703, 0.0112], ["N", 0.8363, 0.0048, 0.0156], ["N", 0.6689, 0.1703, 0.0133], ["N", 0.8383, 0.5057, 0.0123], ["N", 0.9995, 0.8349, 0.0132], ["N", 0.0054, 0.3415, 0.0144], ["Ga", 0.1684, 0.6685, 0.0556], ["Ga", 0.3316, 0.0005, 0.0566], ["Ga", 0.1671, 0.1672, 0.0555], ["Ga", 0.3331, 0.4997, 0.0556], ["Ga", 0.5008, 0.8318, 0.0567], ["Ga", 0.4975, 0.3337, 0.0561], ["Ga", 0.6669, 0.6667, 0.0545], ["Ga", 0.8338, 0.9996, 0.0567], ["Ga", 0.668, 0.167, 0.0573], ["Ga", 0.8364, 0.5033, 0.0558], ["Ga", 0.9994, 0.8335, 0.0554], ["Ga", 0.0026, 0.3355, 0.056], ["N", 0.0, 0.5, 0.0699], ["N", 0.1667, 0.8333, 0.0699], ["N", 0.0, 0.0, 0.0699], ["N", 0.1667, 0.3333, 0.0699], ["N", 0.3333, 0.6667, 0.0699], ["N", 0.3333, 0.1667, 0.0699], ["N", 0.5, 0.5, 0.0699], ["N", 0.6667, 0.8333, 0.0699], ["N", 0.5, 0.0, 0.0699], ["N", 0.6667, 0.3333, 0.0699], ["N", 0.8333, 0.6667, 0.0699], ["N", 0.8333, 0.1667, 0.0699], ["Ga", 0.0, 0.5, 0.1121], ["Ga", 0.1667, 0.8333, 0.1121], ["Ga", 0.0, 0.0, 0.1121], ["Ga", 0.1667, 0.3333, 0.1121], ["Ga", 0.3333, 0.6667, 0.1121], ["Ga", 0.3333, 0.1667, 0.1121], ["Ga", 0.5, 0.5, 0.1121], ["Ga", 0.6667, 0.8333, 0.1121], ["Ga", 0.5, 0.0, 0.1121], ["Ga", 0.6667, 0.3333, 0.1121], ["Ga", 0.8333, 0.6667, 0.1121], ["Ga", 0.8333, 0.1667, 0.1121], ["N", 0.1667, 0.6667, 0.1259], ["N", 0.3333, 1.0, 0.1259], ["N", 0.1667, 0.1667, 0.1259], ["N", 0.3333, 0.5, 0.1259], ["N", 0.5, 0.8333, 0.1259], ["N", 0.5, 0.3333, 0.1259], ["N", 0.6667, 0.6667, 0.1259], ["N", 0.8333, 1.0, 0.1259], ["N", 0.6667, 0.1667, 0.1259], ["N", 0.8333, 0.5, 0.1259], ["N", 0.0, 0.8333, 0.1259], ["N", 1.0, 0.3333, 0.1259], ["Ga", 0.1667, 0.6667, 0.1682], ["Ga", 0.3333, 1.0, 0.1682], ["Ga", 0.1667, 0.1667, 0.1682], ["Ga", 0.3333, 0.5, 0.1682], ["Ga", 0.5, 0.8333, 0.1682], ["Ga", 0.5, 0.3333, 0.1682], ["Ga", 0.6667, 0.6667, 0.1682], ["Ga", 0.8333, 1.0, 0.1682], ["Ga", 0.6667, 0.1667, 0.1682], ["Ga", 0.8333, 0.5, 0.1682], ["Ga", 0.0, 0.8333, 0.1682], ["Ga", 1.0, 0.3333, 0.1682], ["N", 0.0, 0.5, 0.182], ["N", 0.1667, 0.8333, 0.182], ["N", 0.0, 0.0, 0.182], ["N", 0.1667, 0.3333, 0.182], ["N", 0.3333, 0.6667, 0.182], ["N", 0.3333, 0.1667, 0.182], ["N", 0.5, 0.5, 0.182], ["N", 0.6667, 0.8333, 0.182], ["N", 0.5, 0.0, 0.182], ["N", 0.6667, 0.3333, 0.182], ["N", 0.8333, 0.6667, 0.182], ["N", 0.8333, 0.1667, 0.182], ["Ga", 0.0, 0.5, 0.2242], ["Ga", 0.1667, 0.8333, 0.2242], ["Ga", 0.0, 0.0, 0.2242], ["Ga", 0.1667, 0.3333, 0.2242], ["Ga", 0.3333, 0.6667, 0.2242], ["Ga", 0.3333, 0.1667, 0.2242], ["Ga", 0.5, 0.5, 0.2242], ["Ga", 0.6667, 0.8333, 0.2242], ["Ga", 0.5, 0.0, 0.2242], ["Ga", 0.6667, 0.3333, 0.2242], ["Ga", 0.8333, 0.6667, 0.2242], ["Ga", 0.8333, 0.1667, 0.2242], ["N", 0.1667, 0.6667, 0.238], ["N", 0.3333, 1.0, 0.238], ["N", 0.1667, 0.1667, 0.238], ["N", 0.3333, 0.5, 0.238], ["N", 0.5, 0.8333, 0.238], ["N", 0.5, 0.3333, 0.238], ["N", 0.6667, 0.6667, 0.238], ["N", 0.8333, 1.0, 0.238], ["N", 0.6667, 0.1667, 0.238], ["N", 0.8333, 0.5, 0.238], ["N", 0.0, 0.8333, 0.238], ["N", 1.0, 0.3333, 0.238], ["H", 0.3333, 1.0, 0.26], ["H", 0.1667, 0.1667, 0.26], ["H", 0.3333, 0.5, 0.26], ["H", 0.5, 0.8333, 0.26], ["H", 0.6667, 0.6667, 0.26], ["H", 0.6667, 0.1667, 0.26], ["H", 0.8333, 0.5, 0.26], ["H", 0.0, 0.8333, 0.26], ["H", 1.0, 0.3333, 0.26], ["N", 0.9958, 0.9604, 0.6457], ["O", 0.2843, 0.8159, 0.6981], ["O", 0.8588, 0.3299, 0.9132], ["N", 0.8931, 0.5939, 0.7637], ["O", 0.0513, 0.5342, 0.9606], ["O", 0.4305, 0.1691, 0.8089], ["Hf", 0.1716, 0.4269, 0.7402], ["O", 0.8464, 0.6607, 0.9571], ["O", 0.9724, 0.8388, 0.9133], ["O", 0.17, 0.5561, 0.9104], ["Hf", 0.1237, 0.7028, 0.8454], ["N", 0.7185, 0.3239, 0.7908], ["Si", 0.0747, 0.9518, 0.8887], ["O", 0.308, 0.3171, 0.8021], ["O", 0.158, 0.8117, 0.7477], ["Hf", 0.6536, 0.1335, 0.6689], ["Hf", 0.6568, 0.6741, 0.6689], ["O", 0.8225, 0.1559, 0.6446], ["Hf", 0.5228, 0.6857, 0.9335], ["Si", 0.7418, 0.6983, 0.8199], ["Si", 0.8471, 0.0246, 0.9495], ["O", 0.5094, 0.4951, 0.6442], ["O", 0.2545, 0.6548, 0.7452], ["O", 0.6948, 0.7215, 0.7868], ["Si", 0.236, 0.4741, 0.891], ["N", 0.8428, 0.6667, 0.6504], ["O", 0.1592, 0.3247, 0.6437], ["N", 0.8686, 0.8666, 0.8274], ["O", 0.0649, 0.2191, 0.7503], ["Hf", 0.0074, 0.0763, 0.7795], ["O", 0.3091, 0.7756, 0.8659], ["O", 0.4589, 0.3291, 0.8989], ["N", 0.3315, 0.1994, 0.6529], ["N", 0.1125, 0.3059, 0.8998], ["O", 0.6288, 0.9859, 0.696], ["N", 0.1339, 0.0526, 0.81], ["Si", 0.9654, 0.1558, 0.8875], ["O", 0.4457, 0.5862, 0.8042], ["Hf", 0.4683, 0.9278, 0.8837], ["Hf", 0.0223, 0.3642, 0.9363], ["N", 0.3475, 0.1581, 0.9576], ["O", 0.5734, 0.8885, 0.8422], ["N", 0.3563, 0.9172, 0.9219], ["Hf", 0.8054, 0.4654, 0.6742], ["O", 0.6451, 0.7922, 0.6415], ["Si", 0.4633, 0.3679, 0.6685], ["O", 0.3519, 0.459, 0.7547], ["N", 0.3768, 0.7017, 0.9603], ["N", 0.8512, 0.1021, 0.7968], ["Hf", 0.3931, 0.6827, 0.8318], ["Si", 0.0389, 0.8947, 0.8269], ["O", 0.9955, 0.5099, 0.8575], ["Hf", 0.9573, 0.7335, 0.7293], ["Si", 0.8396, 0.6885, 0.923], ["Si", 0.5343, 0.0977, 0.7342], ["O", 0.0577, 0.7721, 0.8101], ["O", 0.6857, 0.6717, 0.9155], ["Hf", 0.2331, 0.7198, 0.9387], ["N", 0.0307, 0.4321, 0.7675], ["Hf", 0.3211, 0.9946, 0.6714], ["O", 0.9735, 0.6151, 0.6974], ["N", 0.8159, 0.3022, 0.691], ["Hf", 0.6358, 0.5048, 0.8799], ["Si", 0.0046, 0.8163, 0.6589], ["O", 0.6362, 0.6321, 0.8483], ["Hf", 0.7831, 0.0002, 0.8346], ["Si", 0.7543, 0.4966, 0.7855], ["Si", 0.4269, 0.4567, 0.7845], ["Si", 0.3736, 0.1746, 0.8824], ["Hf", 0.3155, 0.3156, 0.9355], ["N", 0.0967, 0.873, 0.86], ["O", 0.822, 0.5671, 0.9006], ["O", 0.4803, 0.1805, 0.7544], ["Si", 0.2852, 0.0088, 0.937], ["O", 0.4401, 0.9328, 0.7433], ["O", 0.9905, 0.4812, 0.6477], ["N", 0.1514, 0.8117, 0.6477], ["N", 0.2286, 0.6727, 0.8124], ["O", 0.1315, 0.4667, 0.697], ["O", 0.298, 0.6484, 0.645], ["Hf", 0.8405, 0.2545, 0.772], ["O", 0.7913, 0.5839, 0.8163], ["O", 0.6957, 0.1548, 0.7419], ["O", 0.8711, 0.0702, 0.9164], ["O", 0.9682, 0.0001, 0.9623], ["O", 0.8535, 0.1683, 0.9631], ["O", 0.4713, 0.1077, 0.8768], ["O", 0.2906, 0.5229, 0.8593], ["O", 0.7545, 0.6873, 0.7288], ["O", 0.6722, 0.3176, 0.6444], ["O", 0.4873, 0.1143, 0.7007], ["O", 0.6751, 0.3739, 0.8618], ["Si", 0.7545, 0.7854, 0.7551], ["O", 0.4775, 0.4822, 0.9588], ["Hf", 0.0976, 0.6369, 0.7773], ["O", 0.6958, 0.8811, 0.959], ["Si", 0.5435, 0.2659, 0.7843], ["N", 0.855, 0.1672, 0.8633], ["O", 0.0062, 0.0424, 0.8757], ["O", 0.1781, 0.8638, 0.9597], ["O", 0.5338, 0.8149, 0.9051], ["N", 0.4661, 0.0148, 0.6455], ["Si", 0.2955, 0.1823, 0.8187], ["Hf", 0.9795, 0.3033, 0.6726], ["Hf", 0.166, 0.6409, 0.6721], ["O", 0.9259, 0.8943, 0.7576], ["O", 0.6112, 0.4447, 0.6861], ["O", 0.8067, 0.9021, 0.6907], ["O", 0.5528, 0.7153, 0.6981], ["N", 0.57, 0.4333, 0.7811], ["N", 0.1656, 0.3239, 0.9588], ["Hf", 0.8339, 0.3473, 0.8722], ["O", 0.3765, 0.5101, 0.9108], ["N", 0.0417, 0.8904, 0.6937], ["Si", 0.9746, 0.9933, 0.6814], ["O", 0.6848, 0.8748, 0.743], ["Si", 0.6619, 0.8725, 0.7082], ["Si", 0.2922, 0.8071, 0.7334], ["Si", 0.2082, 0.2487, 0.6681], ["N", 0.2312, 0.0728, 0.9067], ["N", 0.0568, 0.1668, 0.6874], ["O", 0.3384, 0.3662, 0.6882], ["O", 0.3104, 0.2038, 0.8537]]}, "definitions": "The barrier for holes is the channel's valence edge less the insulator's, and that for electrons is the insulator's conduction edge less the channel's. By our own rule, the glass's valence edge passes over one filled level for every 20 anions, which in oxides usually puts it 0.2 to 0.7 eV under the highest, and with nitrogen can put it further. Its conduction edge passes over up to as many empty levels that are spread over fewer than ten atoms.", "run_times": ["r²SCAN and HSE06 on the channel's crystal (4 atoms): 11 s on 16 vCPUs (Intel Xeon).", "melt, quench and vibrations of the glass with PET-MAD, 6 runs (115 atoms): 854 to 1,051 s each on 4 vCPUs (Intel Xeon).", "r²SCAN relaxation of the glass in the DFT code, 6 runs (115 atoms): 236 to 653 s each on 16 vCPUs (AMD EPYC, Intel Xeon).", "levels of the glass in the DFT code, once with HSE06 and twice with dielectric-dependent PBE0, 6 runs (115 atoms): 371 to 862 s each on 16 vCPUs (AMD EPYC, Intel Xeon).", "melt and quench of the insulator on the channel with PET-MAD, 10 runs (291 atoms): 964 to 4,633 s each on 16 vCPUs (AMD EPYC, Intel Xeon).", "r²SCAN relaxation of the stack in the DFT code, 10 runs (381 atoms): 353 to 936 s each on 16 vCPUs (AMD EPYC, Intel Xeon)."]}